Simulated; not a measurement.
{"formula": "Mg3Cd", "space_group": "P6_3/mmc", "property": "relaxed structure and ground state", "method": {"name": "r²SCAN+rVV10", "program": "dft", "in_general": "The crystal is relaxed with density functional theory in a plane-wave PAW code, using r²SCAN+rVV10, with spin. That is r²SCAN, a meta-GGA functional, with the nonlocal rVV10 term for dispersion forces. DFT starts from a learned potential's guess (PET-MAD or PET-OMat) where that lies near the starting structure, and from the starting structure too where the guess goes far. A few collinear magnetic orders are tried wherever a moment survives, and the relaxation keeps the starting symmetry unless such an order lowers it. All this is at 0 K, for perfectly ordered crystals, without zero-point energy, spin–orbit coupling or a Hubbard U."}, "values": {"volume_Å3_per_atom": 21.16, "density_g_per_cm3": 3.64, "formation_energy_eV_per_atom": -0.071, "cohesive_energy_eV_per_atom": 1.77, "band_gap_eV": 0.0, "magnetic_order": "none"}, "structure": {"cell": {"a": 6.274, "c": 4.964}, "sites": [["Mg", "6h", 0.8314, 0.6628, 0.25], ["Cd", "2c", "1/3", "2/3", 0.25]], "relaxed_in": "r²SCAN+rVV10", "starting_structure": "a calculated one from the Materials Project", "before_relaxation": {"space_group": "P6_3/mmc", "cell": {"a": 6.3, "c": 4.947}, "sites": [["Mg", "6h", 0.8325, 0.665, 0.25], ["Cd", "2c", "1/3", "2/3", 0.25]]}}, "notes_on_the_results": {"notes": ["Relaxed Mg₃Cd: space group P6_3/mmc, 8 atoms in the primitive cell, 21.16 Å³ per atom, 3.64 g/cm³", "Neighbours: Mg has 4 Cd (2 at 3.06 and 2 at 3.14 Å) and 8 Mg (4 at 3.09, 2 at 3.10 and 2 at 3.17 Å) [anticuboctahedron]. Cd has 12 Mg (6 at 3.06 and 6 at 3.14 Å) [anticuboctahedron].", "Formation energy: −0.071 eV per atom, from hcp Mg (space group P6_3/mmc) and hcp Cd (space group P6_3/mmc).", "Magnetism: no moments survive from a start with parallel spins.", "Band gap (r²SCAN+rVV10): none, so it is a metal. The density of states at the Fermi level, averaged over about 0.1 eV, is 0.28 per eV per atom."]}, "run_times": {"this_calculation": ["r²SCAN+rVV10 single point, 4 runs (8 atoms): from 5 s (252 k-points, light settings) to 10 s (80 k-points, spin-polarised) on 4 vCPUs (AMD EPYC), summing to 33 s.", "r²SCAN+rVV10 relaxation (8 atoms, 288 k-points, 5 steps): 9 s on 16 vCPUs (Intel Xeon).", "r²SCAN+rVV10 single point with band energies (8 atoms, 392 k-points, bands at 136 k-points): 14 s on 16 vCPUs (AMD EPYC).", "Together these used 8.3 vCPU-minutes."]}}